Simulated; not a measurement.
{"material": "Pnma Co₂Si(001) on P4₂/mnm Bi₂MgO₆(101)", "family": "metals on semiconductors and insulators", "design": {"substrate": "Bi2MgO6", "film": "Co2Si", "fit": 1}, "method": "One abrupt interface between two stoichiometric slabs in vacuum, at 0 K, with the film strained to the substrate. Indices are on the axes of each space group's standard setting. Each crystal was relaxed beforehand in r²SCAN+rVV10 in VASP. The learned potential PET-MAD ranked its faces and endings, and with D3 chose the arrangement, and but for magnetic metals and some other magnets set the film's thinning and inner displacements and each slab's far face, which DFT holds as they are. r²SCAN+rVV10 in our DFT code (PAW, 480 eV, dipole correction) relaxed up to 6 Å on each side of the interface, and the same atoms of each slab alone, for up to three pairs of endings. The values are those of the pair with the highest work of separation less the cost of its two cuts, which is the potential's less what the bare slabs gain in DFT. Band edges are those of the unstrained bulk crystals in HSE06, plus any spin–orbit shift from r²SCAN in VASP, lined up by the atoms' potentials in each slab's middle, and followed to the interface along any field there.", "check_against_measurements": {"summary": "The barriers were compared with published measurements on 249 pairs, whatever face was measured and with a pair's two barriers related by its measured gap, and were 0.45 eV off for electrons and 0.53 for holes (root mean square), with the largest misses on wide gaps. Their differences between two substrates under one metal beat predicting none, though for electrons only narrowly without the gaps of over 5 eV, but those between two metals on one substrate didn't: they were 0.44 eV off against 0.38, though 70% of those measured at 0.2 eV or more had the right sign. The works were compared with those of 62 pairs, mostly from liquid drops on ceramics or glass and then raised by 28% (the median by which the solid metals' calculated surface energies exceed their liquids' measured surface tensions), and were 0.76 J/m² too high on average, most of all on nitrides, SiC and diamond, and their differences were worse than predicting none (1.04 against 0.54 J/m²). The dipole is unchecked. Where two metals' barriers were calculated to differ by 0.65 eV or more, the measured difference was typically a third of that, so a ranking of metals is the calculation's, and may not hold in real contacts. The 25 electron barriers that were calculated at 0.6 eV or less, with 1.5 eV or more for holes, were 0.5 eV too low on average. About a fifth of the library was added after this comparison: most of its magnets, ordered alloys and semimetals, every crystal of over 24 atoms, and those with Pr, Nd or a noble gas. Eleven electron barriers with those metals, seven of them Cr's, were then 0.77 eV off, or 0.43 without Cr on BN, which was 2.2 eV too low. Three more were stopped unfinished.", "properties": {"electron barrier": {"bar": "missed, with an error in a change of substrate of 0.63 eV, against a bar of 0.40 and 1.31 for predicting no change", "least_change_taken_as_resolved": "0.65 eV"}, "hole barrier": {"bar": "missed, with an error in a change of substrate of 0.80 eV, against a bar of 0.40 and 1.71 for predicting no change", "least_change_taken_as_resolved": "0.8 eV"}}, "failed": {"a barrier's change between two metals on one substrate": "an error of 0.44 eV, against a bar of 0.40 and 0.38 for predicting no change", "work of separation": "an error in a change of 1.04 J/m², against a bar of 0.45 and 0.54 for predicting no change"}}, "known_limit": "Against measurements of liquid metals on crystals with a gap, this method's works of separation did worse than predicting no change. They are those of ideal, clean faces, and can be many times the measured ones, above all on diamond, SiC and nitrides.", "warnings": ["Spin–orbit coupling may close or invert Bi₂MgO₆'s gap, which these edges don't allow for, so they may be out by a few tenths of an eV.", "Co₂Si is taken to have no magnetic order, and so has no spin here, whether or not r²SCAN would give it a moment.", "Nothing tests how far the two crystals would react in time, or whether this interface could be grown. Other faces, endings or oxygen contents can give very different values."], "caution": "Some of these results are doubtful; see the notes after them.", "substrate": {"formula": "Bi2MgO6", "space_group": "P4_2/mnm", "lattice_lengths_A": [4.826, 4.826, 9.764], "face": "(101)", "cells_in_the_ending": 1, "outer_planes_before_relaxing": "MgO₂, Bi₂O₄ at 1.5 Å, Bi₂O₄ at 3.0 Å (the cut goes through a plane of Mg₂O₄, and leaves it partly filled, with MgO₂)", "on_the_relaxed_bare_face": "each element's outermost atom lies at a depth of 0.0 Å for O, 0.5 Å for Mg and 1.6 Å for Bi", "hse06_gap_eV": 1.07, "r2scan_rvv10_gap_without_spin_orbit_coupling_eV": 0.1, "spin_orbit_coupling_included": true, "bare_ionisation_energy_eV": 8.41, "bare_electron_affinity_eV": 7.34}, "film": {"formula": "Co2Si", "space_group": "Pnma", "lattice_lengths_A": [4.798, 3.659, 6.982], "face": "(001)", "cells_in_the_ending": 1, "outer_planes_before_relaxing": "CoSi, Co at 1.1 Å, Co at 1.5 Å, CoSi at 2.4 Å", "on_the_relaxed_bare_face": "each element's outermost atom lies at a depth of 0.0 Å for Co and 0.2 Å for Si", "note": "The lattice lengths are the unstrained crystal's, and the bare levels the strained film's.", "bare_work_function_eV": 4.76}, "fit": "3 cells of Co₂Si(001) on 1 of Bi₂MgO₆(101), with [100] along [010], in 52.6 Å² and 180 atoms; the film is strained by +0.6% and −0.8% in the plane and +0.3% along its normal", "values": {"electron_barrier_eV": -0.99, "hole_barrier_eV": 2.06, "work_of_separation_J_per_m2": 4.32, "shortest_distance_across_A": 1.65, "interface_dipole_eV": -1.59}, "standard_errors": {"electron_barrier_eV": 0.99, "hole_barrier_eV": 0.99, "interface_dipole_eV": 0.99}, "definitions": {"electron_barrier_eV": "The substrate's conduction edge less the Fermi level.", "hole_barrier_eV": "The Fermi level less the substrate's valence edge.", "work_of_separation_J_per_m2": "The energy to part the interface into two relaxed slabs, with the film still strained.", "shortest_distance_across_A": "The shortest distance between an atom of the substrate and one of the film.", "interface_dipole_eV": "How far joining raises the film's levels against the substrate's, from where a common vacuum level puts them.", "standard_errors": "Rough allowances for tied endings, a field in a slab, charge in r²SCAN's bands or a semimetal's gap on the k-mesh. They aren't statistical, and leave out the method's own error."}, "search": ["the learned potential PET-MAD, with D3's dispersion, relaxed 30 placings of 2 pairs of endings, and has a work of separation of 4.54 J/m² for this one", "Bi₂MgO₆ ends, before relaxing and in one cell of its face, in MgO₂, Bi₂O₄ at 1.5 Å, Bi₂O₄ at 3.0 Å (the cut goes through a plane of Mg₂O₄, and leaves it partly filled, with MgO₂)", "Co₂Si ends, before relaxing and in one cell of its face, in CoSi, Co at 1.1 Å, Co at 1.5 Å, CoSi at 2.4 Å"], "other_endings": ["in the same DFT with Bi₂MgO₆ ending in Bi₂O₄, Mg₂O₄ at 1.5 Å, Bi₂O₄ at 3.0 Å, which ranks 0.60 J/m² behind: electron barrier −1.13 eV, hole barrier 2.20 eV, dipole −1.09 eV and work of separation 3.87 J/m², with a bare ionisation energy of 8.04 eV for Bi₂MgO₆ and Si–O nearest across (its joined cell's furthest atom, of O, moved 2.00 Å; less sure, for charge in r²SCAN's own bands, a negative barrier, a rearranged joined cell and the start of a reaction or of mixing)"], "bonding": "shortest distance across 1.65 Å (Si–O, the film's atom first); contacts within 1.17 times their covalent radii and 0.7 Å of both atoms' shortest: Si–O 7.6 per nm² at 1.65–1.72 Å, Co–O 13.3 per nm² at 1.86–2.15 Å", "structure": {"cell_A": [[4.826, 0.0, 0.0], [0.0, 10.891, 0.0], [0.0, 0.0, 53.76]], "symbols": "O Mg O O O Bi Bi O O O O Bi Bi O O O O Mg Mg O O O O Bi Bi O O O O Bi Bi O O O O Mg Mg O O O O Bi Bi O O O O Bi Bi O O O O Mg Mg O O O O Bi Bi O O O O Bi Bi O O O O Mg Mg O O O O Bi Bi O O O O Bi Bi O O O O Mg Mg O O O O Bi Bi O O O O Bi Bi O O O Mg O Co Si Co Co Si Co Co Si Co Co Si Co Co Si Co Co Si Co Co Si Co Co Si Co Co Si Co Co Si Co Co Si Co Co Si Co Co Si Co Co Si Co Co Si Co Co Si Co Co Si Co Co Si Co Co Si Co Co Si Co Co Si Co Co Si Co Co Si Co Co Si Co", "substrate_atoms": 108, "positions_from_the_learned_potential_A": [[4.19, 9.28, 6.82], [0.1, 0.23, 7.3], [1.12, 1.88, 6.96], [3.43, 0.87, 8.39], [3.94, 6.31, 8.15], [4.74, 8.21, 8.4], [2.21, 2.67, 8.44], [1.53, 4.6, 8.46], [1.13, 9.97, 8.54], [3.43, 8.84, 9.85], [3.93, 3.34, 9.52], [4.83, 5.26, 9.74], [2.45, 10.69, 9.93], [1.42, 1.64, 10.05], [1.03, 7.15, 9.85], [3.9, 0.51, 11.22], [3.35, 5.9, 11.13], [4.81, 2.37, 11.29], [2.42, 7.76, 11.28], [0.91, 4.22, 11.35], [1.5, 9.62, 11.44], [3.37, 2.98, 12.59], [3.87, 8.43, 12.59], [0.0, 10.31, 12.73], [2.41, 4.87, 12.73], [1.49, 6.75, 12.83], [0.93, 1.31, 12.83], [3.34, 0.06, 14.07], [3.9, 5.51, 14.07], [0.0, 7.39, 14.17], [2.41, 1.95, 14.17], [1.46, 3.83, 14.31], [0.95, 9.28, 14.31], [3.9, 2.62, 15.49], [3.34, 8.07, 15.49], [0.0, 4.48, 15.61], [2.41, 9.92, 15.61], [0.93, 6.33, 15.73], [1.49, 0.88, 15.73], [3.37, 5.12, 16.92], [3.87, 10.57, 16.92], [0.0, 1.56, 17.05], [2.41, 7.0, 17.05], [1.49, 8.89, 17.16], [0.93, 3.44, 17.16], [3.34, 2.2, 18.4], [3.9, 7.65, 18.4], [0.0, 9.53, 18.5], [2.41, 4.09, 18.5], [1.46, 5.97, 18.63], [0.95, 0.52, 18.63], [3.9, 4.76, 19.82], [3.34, 10.21, 19.82], [0.0, 6.61, 19.94], [2.41, 1.17, 19.94], [0.93, 8.47, 20.06], [1.49, 3.02, 20.06], [3.37, 7.26, 21.25], [3.87, 1.81, 21.25], [0.0, 3.7, 21.38], [2.41, 9.14, 21.38], [1.49, 0.14, 21.48], [0.93, 5.58, 21.48], [3.34, 4.34, 22.72], [3.9, 9.78, 22.72], [0.0, 0.78, 22.82], [2.41, 6.22, 22.82], [1.46, 8.11, 22.96], [0.95, 2.66, 22.96], [3.9, 6.9, 24.15], [3.34, 1.45, 24.15], [0.0, 8.75, 24.27], [2.41, 3.31, 24.27], [0.93, 10.61, 24.38], [1.49, 5.16, 24.38], [3.37, 9.4, 25.57], [3.87, 3.95, 25.57], [0.0, 5.84, 25.71], [2.41, 0.39, 25.71], [1.49, 2.28, 25.81], [0.93, 7.72, 25.81], [3.34, 6.48, 27.05], [3.9, 1.03, 27.05], [0.0, 2.92, 27.15], [2.41, 8.36, 27.15], [1.48, 10.22, 27.32], [0.97, 4.78, 27.27], [3.82, 9.06, 28.63], [3.57, 3.67, 28.76], [0.03, 10.87, 28.57], [2.38, 5.47, 28.54], [1.05, 1.78, 28.58], [1.35, 7.25, 28.63], [3.76, 0.61, 30.12], [3.44, 6.39, 30.19], [0.06, 8.0, 30.05], [2.35, 2.47, 30.02], [1.47, 4.49, 30.02], [1.26, 9.69, 30.28], [3.79, 8.74, 31.96], [3.23, 2.35, 32.96], [4.59, 4.79, 31.1], [2.67, 10.57, 31.61], [1.05, 1.03, 33.48], [0.74, 6.63, 31.59], [3.03, 5.67, 33.13], [2.53, 7.18, 32.0], [1.4, 8.37, 33.44], [2.61, 0.11, 46.94], [0.12, 0.11, 46.79], [1.38, 1.93, 46.02], [3.83, 1.93, 45.67], [2.7, 0.11, 44.75], [0.37, 0.11, 44.49], [2.0, 1.93, 43.65], [4.54, 1.93, 43.36], [3.42, 0.11, 42.54], [1.01, 0.11, 42.11], [2.16, 1.93, 41.35], [4.44, 1.92, 41.06], [2.78, 0.11, 40.15], [0.23, 0.11, 39.86], [1.38, 1.92, 39.07], [3.78, 1.92, 38.67], [2.66, 0.12, 37.85], [0.37, 0.09, 37.56], [2.02, 1.91, 36.61], [4.49, 1.92, 36.51], [3.4, 0.11, 35.55], [0.98, 0.1, 35.15], [2.14, 2.17, 34.16], [4.5, 2.01, 34.28], [2.61, 3.74, 46.94], [0.12, 3.74, 46.79], [1.38, 5.56, 46.02], [3.83, 5.56, 45.67], [2.7, 3.74, 44.75], [0.37, 3.74, 44.49], [2.0, 5.56, 43.65], [4.54, 5.56, 43.36], [3.42, 3.74, 42.54], [1.01, 3.74, 42.11], [2.16, 5.56, 41.35], [4.44, 5.55, 41.06], [2.78, 3.74, 40.15], [0.23, 3.74, 39.86], [1.38, 5.56, 39.1], [3.79, 5.56, 38.67], [2.64, 3.73, 37.86], [0.37, 3.74, 37.6], [2.04, 5.59, 36.72], [4.54, 5.56, 36.47], [3.39, 3.76, 35.64], [0.96, 3.73, 35.25], [2.06, 5.43, 34.44], [4.57, 5.53, 34.22], [2.61, 7.37, 46.94], [0.12, 7.37, 46.79], [1.38, 9.19, 46.02], [3.83, 9.19, 45.67], [2.7, 7.37, 44.75], [0.37, 7.37, 44.49], [2.0, 9.19, 43.65], [4.54, 9.19, 43.36], [3.42, 7.37, 42.54], [1.01, 7.37, 42.11], [2.16, 9.19, 41.35], [4.44, 9.18, 41.06], [2.78, 7.38, 40.15], [0.23, 7.37, 39.86], [1.38, 9.19, 39.1], [3.8, 9.2, 38.64], [2.66, 7.39, 37.87], [0.38, 7.4, 37.56], [2.0, 9.2, 36.7], [4.56, 9.2, 36.31], [3.42, 7.36, 35.62], [1.03, 7.33, 35.19], [2.37, 9.21, 34.52], [4.49, 9.08, 33.94]], "relaxed_positions_A": [[4.19, 9.28, 6.82], [0.1, 0.23, 7.3], [1.12, 1.88, 6.96], [3.43, 0.87, 8.39], [3.94, 6.31, 8.15], [4.74, 8.21, 8.4], [2.21, 2.67, 8.44], [1.53, 4.6, 8.46], [1.13, 9.97, 8.54], [3.43, 8.84, 9.85], [3.93, 3.34, 9.52], [4.83, 5.26, 9.74], [2.45, 10.69, 9.93], [1.42, 1.64, 10.05], [1.03, 7.15, 9.85], [3.9, 0.51, 11.22], [3.35, 5.9, 11.13], [4.81, 2.37, 11.29], [2.42, 7.76, 11.28], [0.91, 4.22, 11.35], [1.5, 9.62, 11.44], [3.37, 2.98, 12.59], [3.87, 8.43, 12.59], [0.0, 10.31, 12.73], [2.41, 4.87, 12.73], [1.49, 6.75, 12.83], [0.93, 1.31, 12.83], [3.34, 0.06, 14.07], [3.9, 5.51, 14.07], [0.0, 7.39, 14.17], [2.41, 1.95, 14.17], [1.46, 3.83, 14.31], [0.95, 9.28, 14.31], [3.9, 2.62, 15.49], [3.34, 8.07, 15.49], [0.0, 4.48, 15.61], [2.41, 9.92, 15.61], [0.93, 6.33, 15.73], [1.49, 0.88, 15.73], [3.37, 5.12, 16.92], [3.87, 10.57, 16.92], [0.0, 1.56, 17.05], [2.41, 7.0, 17.05], [1.49, 8.89, 17.16], [0.93, 3.44, 17.16], [3.34, 2.2, 18.4], [3.9, 7.65, 18.4], [0.0, 9.53, 18.5], [2.41, 4.09, 18.5], [1.46, 5.97, 18.63], [0.95, 0.52, 18.63], [3.9, 4.76, 19.82], [3.34, 10.21, 19.82], [0.0, 6.61, 19.94], [2.41, 1.17, 19.94], [0.93, 8.47, 20.06], [1.49, 3.02, 20.06], [3.37, 7.26, 21.25], [3.87, 1.81, 21.25], [0.0, 3.7, 21.38], [2.41, 9.14, 21.38], [1.49, 0.14, 21.48], [0.93, 5.58, 21.48], [3.34, 4.34, 22.72], [3.9, 9.78, 22.72], [0.0, 0.78, 22.82], [2.41, 6.22, 22.82], [1.46, 8.11, 22.96], [0.95, 2.66, 22.96], [3.9, 6.9, 24.15], [3.34, 1.45, 24.15], [0.0, 8.75, 24.27], [2.41, 3.31, 24.27], [0.93, 10.61, 24.38], [1.49, 5.16, 24.38], [3.37, 9.4, 25.57], [3.87, 3.95, 25.57], [0.0, 5.84, 25.71], [2.41, 0.39, 25.71], [1.49, 2.28, 25.81], [0.93, 7.72, 25.81], [3.34, 6.48, 27.05], [3.9, 1.03, 27.05], [0.0, 2.92, 27.15], [2.41, 8.36, 27.15], [1.47, 10.23, 27.31], [0.97, 4.77, 27.27], [3.83, 9.06, 28.61], [3.55, 3.66, 28.73], [0.03, 10.86, 28.59], [2.38, 5.47, 28.55], [1.03, 1.79, 28.6], [1.37, 7.26, 28.65], [3.71, 0.61, 30.12], [3.44, 6.35, 30.21], [0.05, 7.99, 30.06], [2.35, 2.48, 30.02], [1.44, 4.5, 30.0], [1.22, 9.73, 30.26], [3.76, 8.74, 31.94], [3.18, 2.34, 32.93], [4.61, 4.78, 31.14], [2.63, 10.56, 31.61], [1.0, 1.01, 33.47], [0.72, 6.62, 31.65], [3.03, 5.63, 33.14], [2.53, 7.17, 32.02], [1.35, 8.41, 33.48], [2.64, 0.12, 46.99], [0.15, 0.12, 46.83], [1.41, 1.94, 46.06], [3.85, 1.94, 45.71], [2.73, 0.12, 44.8], [0.39, 0.12, 44.53], [2.03, 1.94, 43.69], [4.56, 1.94, 43.4], [3.45, 0.12, 42.59], [1.03, 0.12, 42.16], [2.18, 1.94, 41.39], [4.46, 1.93, 41.1], [2.8, 0.13, 40.19], [0.26, 0.12, 39.9], [1.41, 1.93, 39.11], [3.82, 1.93, 38.69], [2.67, 0.13, 37.88], [0.39, 0.1, 37.59], [2.03, 1.92, 36.64], [4.53, 1.93, 36.5], [3.37, 0.14, 35.54], [0.97, 0.11, 35.18], [2.1, 2.14, 34.16], [4.43, 1.98, 34.26], [2.64, 3.75, 46.99], [0.15, 3.75, 46.83], [1.41, 5.57, 46.06], [3.85, 5.57, 45.71], [2.73, 3.75, 44.8], [0.39, 3.75, 44.53], [2.03, 5.57, 43.69], [4.56, 5.57, 43.4], [3.45, 3.75, 42.59], [1.03, 3.75, 42.16], [2.18, 5.57, 41.39], [4.46, 5.57, 41.1], [2.8, 3.76, 40.19], [0.26, 3.75, 39.9], [1.41, 5.58, 39.12], [3.82, 5.57, 38.69], [2.66, 3.74, 37.89], [0.39, 3.75, 37.64], [2.08, 5.59, 36.74], [4.59, 5.56, 36.47], [3.4, 3.76, 35.65], [0.99, 3.71, 35.27], [2.05, 5.42, 34.46], [4.57, 5.53, 34.21], [2.64, 7.38, 46.99], [0.15, 7.38, 46.83], [1.41, 9.2, 46.06], [3.85, 9.2, 45.71], [2.73, 7.38, 44.8], [0.39, 7.38, 44.53], [2.03, 9.2, 43.69], [4.56, 9.2, 43.4], [3.45, 7.38, 42.59], [1.03, 7.38, 42.16], [2.18, 9.2, 41.39], [4.46, 9.2, 41.1], [2.8, 7.39, 40.19], [0.26, 7.38, 39.9], [1.42, 9.2, 39.13], [3.83, 9.21, 38.66], [2.68, 7.4, 37.9], [0.39, 7.42, 37.59], [2.02, 9.21, 36.72], [4.59, 9.21, 36.28], [3.44, 7.37, 35.62], [1.07, 7.29, 35.21], [2.36, 9.21, 34.55], [4.45, 9.22, 33.92]], "largest_force_eV_per_A": 0.041}, "notes_on_the_results": {"warnings": ["Bi₂MgO₆'s bare levels, and so the dipole, are those of its partly filled plane, and may be far from a real surface's. So may the line-up, where the crystals hardly bond.", "The Fermi level has reached r²SCAN's own conduction band, whose carriers hold it back, so the barriers are less sure. The edges are read just behind the relaxed atoms.", "A negative barrier's size isn't reliable, since the edges were corrected after the charge had settled, and the k-mesh misses the band's extremum. It means that there is little or no barrier, and that the other is about the gap.", "The joined cell has rearranged, moving an atom of O in Bi₂MgO₆ by 2.0 Å, and another search could end elsewhere.", "The crystals have begun to react or mix, and the values include that. These atoms have lost at least half of their shortest bonds to their own crystal, and are bonded to the other: 3 O of Bi₂MgO₆ (from Bi to Si).", "Co₂Si relaxed to a volume 6% under that of the measured structure from which it started."]}, "run_times": ["structure search with the learned potential PET-MAD and D3 (180 atoms): 762 s on 16 vCPUs (AMD EPYC).", "r²SCAN+rVV10 potentials and edges of a bulk crystal in our DFT code (18 atoms): 6 s on 16 vCPUs (AMD EPYC).", "HSE06 band edges of a bulk crystal in our DFT code (18 atoms): 12 s on 16 vCPUs (AMD EPYC).", "r²SCAN+rVV10 relaxation of a slab in our DFT code, 5 runs (72 to 180 atoms): 85 to 771 s each on 16 vCPUs (AMD EPYC, Intel Xeon).", "r²SCAN+rVV10 single point of a slab in our DFT code, 2 runs (180 atoms): 377 to 548 s each on 60 vCPUs (AMD EPYC, Intel Xeon).", "r²SCAN+rVV10 single point of a slab in our DFT code, 3 runs (72 to 108 atoms): 111 to 180 s each on 16 vCPUs (AMD EPYC)."]}